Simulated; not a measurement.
{"formula": "K2MnBr4Cl2", "space_group": "I4/mmm", "property": "magnetic ground state among collinear orders", "method": {"name": "r²SCAN+U+rVV10 (U = 1.7 eV on Mn)", "program": "dft", "known_error": "On oxides and halides with a U in our tests, it told rightly whether a magnet has a net moment or is an antiferromagnet in 158 of 184, missed measured ordered moments by 0.3 μB on average, and gave an order to 10 of 11 that really have none. Its competing phases and elements may have used any of our builds. Put on one zero, their energies agreed within 0.13 meV per atom in nine of ten, but about one magnetic run in fifty ended in another state."}, "notes": ["The moments are spins alone, and a site's is that within a sphere whose radius is about 0.4 of its atom's shortest bond.", "In our tests on five chlorides and bromides, the gap in r²SCAN with a U was up to 1.5 eV too narrow."], "caution": "Some of these results are doubtful; see the notes after them.", "values": {"magnetic_order": "antiferromagnetic", "kind_of_order_is_decided_in_this_method": true, "net_moment_μB_per_formula_unit": 0.0, "site_moments_μB": {"Mn": [3.34, -3.34], "Br": [0.07, -0.07], "Cl": [0.05, -0.05]}, "list_of_orders": [{"order": "the ground state's order (spins opposed in half of the Mn–Mn pairs at 7.03 Å and all at 7.14 Å)", "energy_meV_per_magnetic_atom": -8.0}, {"order": "spins opposed in half of the Mn–Mn pairs at 7.03 Å and half at 7.14 Å", "energy_meV_per_magnetic_atom": -6.9}, {"order": "spins opposed in all of the Mn–Mn pairs at 7.03 Å and none at 7.14 Å", "energy_meV_per_magnetic_atom": -2.6}, {"order": "parallel spins", "energy_meV_per_magnetic_atom": 0}]}, "structure": {"cell": {"a": 7.135, "c": 9.785}, "sites": [["K", "4d", 0, 0.5, 0.25], ["Mn", "2a", 0, 0, 0], ["Br", "8h", 0.2449, 0.2449, 0], ["Cl", "4e", 0, 0, 0.2331]], "relaxed_in": "r²SCAN+U+rVV10 (U = 1.7 eV on Mn)", "starting_structure": "a calculated one from the Alexandria database"}, "ground_state": {"method": "r²SCAN+U+rVV10", "program": "dft", "energy_above_hull_meV_per_atom": 62}, "notes_on_the_results": {"notes": ["By their coarse meshes of k-points, the list's energies can be several meV off.", "Spins are opposed in half of the Mn–Mn pairs at 7.03 Å and in all at 7.14 Å. The spins form alternating (110) layers, 5.0 Å apart. With its spins parallel, the net moment is 3.00 μB per formula unit, which counts the spin outside the spheres too.", "This is the lowest state found from four collinear starts. The list's distances and energies, per Mn, are from rougher runs with fewer k-points, on the structure relaxed from parallel spins. With the full k-points, and relaxed only where that promised a gain, this state lies 7.4 meV per Mn below parallel spins. Relaxing this order promised next to no gain, so its structure is the one to which the parallel start relaxed. In the list, the state at 0 is a metal.", "The electrons with a U may settle in several states, and this is the lowest that a search found in this cell."]}}